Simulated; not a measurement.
{"formula": "RbCeSiS4", "space_group": "P2_1", "property": "electric field gradients and quadrupole couplings", "method": {"name": "r²SCAN+rVV10", "program": "dft", "known_error": "In our tests on 74 crystals, none a known magnet or with a U, 83 quadrupole couplings lay typically 10% from the measured ones, but small ones can be far off, and in four salts with nearly degenerate d orbitals Fe's Mössbauer splittings were mostly 1.6 to 3 times too large."}, "notes": ["The gradients are for atoms at rest. Vzz is the tensor's principal value of largest size. A coupling is the size of eQVzz/h, for the isotope's tabulated quadrupole moment Q (Stone, IAEA, INDC(NDS)-0833, 2021). A site's number counts its element's sites in the structure's order.", "Spin–orbit coupling is left out, which can move the gradients at and beside Ce. In our tests it moved some heavy elements' by next to nothing, and Bi's in Bi₂Se₃ by over half.", "The gradients are those of the magnetic state, whose order, uneven filling of the orbitals or slight distortion can give a site a gradient or an asymmetry that the structure's symmetry forbids. Where it makes a site's atoms differ, the largest is given. An NQR line leaves out the hyperfine field of that order, which would split it.", "The remaining notes are on the crystal's structure and ground state.", "r²SCAN leaves the 4f electron of trivalent Ce at the Fermi level, which can make an insulator a metal. A partly filled 4f shell has several states in r²SCAN, and a calculation can end in one that is up to 0.1 eV per atom above the lowest.", "r²SCAN+rVV10 can choose the wrong magnetic order, or give one to a crystal that really has none."], "caution": "The crystal's structure or ground state is in some doubt; see the notes after the results.", "structure": {"cell": {"a": 6.518, "b": 6.662, "c": 8.924, "beta": 108.34}, "sites": [["Rb", "2a", 0.2238, 0, 0.433], ["Ce", "2a", 0.2658, 0.0201, 0.9484], ["Si", "2a", 0.2924, 0.4896, 0.1812], ["S", "2a", 0.1005, 0.4924, 0.3313], ["S", "2a", 0.0996, 0.4542, 0.9403], ["S", "2a", 0.4867, 0.7521, 0.2116], ["S", "2a", 0.4793, 0.7516, 0.7746]], "relaxed_in": "r²SCAN+rVV10", "starting_structure": "a guess, made by putting other elements into another crystal's structure, and relaxing or resizing it with learned potentials"}, "values": {"sites": {"Rb": {"Vzz_1e21_V_per_m2": 2.63, "asymmetry": 0.46, "Vzz_axis": "at 59° to its shortest bond (to S)", "isotope": "87Rb", "quadrupole_coupling_size_MHz": 8.48, "highest_NQR_line_MHz": 4.39}, "Ce": {"Vzz_1e21_V_per_m2": null}, "Si": {"Vzz_1e21_V_per_m2": -1.09, "asymmetry": 0.43}, "S1": {"Vzz_1e21_V_per_m2": 10.3, "asymmetry": 0.2, "isotope": "33S", "quadrupole_coupling_size_MHz": 17.2, "highest_NQR_line_MHz": 8.68}, "S2": {"Vzz_1e21_V_per_m2": 8.52, "asymmetry": 0.19, "isotope": "33S", "quadrupole_coupling_size_MHz": 14.3, "highest_NQR_line_MHz": 7.19}, "S3": {"Vzz_1e21_V_per_m2": 8.7, "asymmetry": 0.05, "isotope": "33S", "quadrupole_coupling_size_MHz": 14.6, "highest_NQR_line_MHz": 7.31}, "S4": {"Vzz_1e21_V_per_m2": 8.6, "asymmetry": 0.14, "isotope": "33S", "quadrupole_coupling_size_MHz": 14.4, "highest_NQR_line_MHz": 7.24}}}, "ground_state": {"method": "r²SCAN+rVV10", "program": "dft", "energy_above_hull_meV_per_atom": 0, "magnetic_order": "ferromagnetic", "kind_of_order_is_decided_in_this_method": false}, "notes_on_the_results": {"notes": ["In 10²¹ V/m², Vzz comes out as +6.63 (asymmetry 0.78) at Ce. That isn't given as a value, since the f shell may be partly filled, and this calculation can't be relied on for which of its orbitals are filled.", "The remaining notes are on the crystal's structure and ground state.", "The magnetic order is undecided, since the lowest states are too close to rank with confidence.", "Beside the open 4f shell of trivalent Ce, the gap in r²SCAN+rVV10 usually opens at the 4f levels, and one of this size was typically a third of HSE06's in our tests."]}, "run_times": {"this_property": ["r²SCAN+rVV10 single point with electric field gradients (14 atoms, 120 k-points, spin-polarised): 7.2 min on 16 vCPUs (Intel Xeon)."]}}